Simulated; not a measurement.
{"formula": "Y3Mg3RhIrCu", "space_group": "P-6", "property": "Bader charges", "method": {"name": "r²SCAN, with Bader's analysis of the density", "program": "our DFT code", "known_error": "In our tests on over 100 crystals, our DFT code's and VASP's mean charges of an element differed by 0.01 e in the median, and by about 0.3 e at most, in perchlorates, where our DFT code's match a calculation with all the electrons."}, "notes": ["A Bader charge is not an oxidation state: in a salt it's usually smaller, and in an alloy it also counts how the atoms share the space.", "Our own script averages the atoms' charges, and gives any maximum of the density on a bond between two like atoms of a non-metal or metalloid to those atoms.", "Electrons between the atoms, as in an electride, count as an atom's unless the density has a maximum there.", "The values leave out spin–orbit coupling."], "values": {"mean_charges_e": {"Y": 1.57, "Mg": 1.36, "Rh": -2.76, "Ir": -3.08, "Cu": -2.95}, "mean_basin_volumes_Å3": {"Y": 16.6, "Mg": 7.8, "Rh": 36.7, "Ir": 38.5, "Cu": 37.7}}, "structure": {"cell": {"a": 7.344, "c": 3.983}, "sites": [["Y", "3j", 0.0856, 0.3367, 0], ["Mg", "3k", 0.4218, 0.3333, 0.5], ["Rh", "1b", 0, 0, 0.5], ["Ir", "1d", "1/3", "2/3", 0.5], ["Cu", "1e", "2/3", "1/3", 0]], "relaxed_in": "r²SCAN", "starting_structure": "a calculated one from the Open Quantum Materials Database"}, "ground_state": {"method": "r²SCAN", "program": "our DFT code", "energy_above_hull_meV_per_atom": 0, "magnetic_order": "none"}, "run_times": {"this_property": ["Our DFT code, r²SCAN single point with Bader charges (9 atoms, 637 k-points): 33 s on 4 vCPUs (AMD EPYC)."]}}